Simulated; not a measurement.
{"formula": "Y2ScVO6", "space_group": "R3", "property": "a calculation that gave no result", "of": {"calculation": "piezoelectricity"}, "method": {"name": "piezoelectricity, for the crystal as relaxed in r²SCAN+U (U = 1 eV on V)", "program": "dft"}, "notes": ["Perturbation theory here doesn't take r²SCAN+U with spin. So this calculation moves atoms for the vibrations and the Born charges, and takes the electronic permittivity from HSE06, or failing that from PBEsol. It also repeats the whole in PBEsol, for comparison.", "The remaining notes are on the crystal's structure and ground state.", "In our tests on oxides, the gap in r²SCAN with a U missed measured ones by 0.5 eV on average, and was about as often too wide as too narrow.", "r²SCAN+U can choose the wrong magnetic order, or give one to a crystal that really has none."], "caution": "The crystal's structure or ground state is in some doubt; see the notes after the results.", "structure": {"cell": {"a": 5.496, "c": 14.077}, "sites": [["Y", "3a", 0, 0, 0], ["Y", "3a", 0, 0, 0.4969], ["Sc", "3a", 0, 0, 0.2209], ["V", "3a", 0, 0, 0.7179], ["O", "9b", 0.0639, 0.3464, 0.7876], ["O", "9b", 0.0702, 0.7121, 0.2898]], "relaxed_in": "r²SCAN+U (U = 1 eV on V)", "starting_structure": "a calculated one from the Alexandria database"}, "ground_state": {"method": "r²SCAN+U", "program": "dft", "energy_above_hull_meV_per_atom": 59, "magnetic_order": "antiferromagnetic", "kind_of_order_is_decided_in_this_method": false}, "notes_on_the_results": {"notes": ["Under a small strain the magnetic atoms' orbitals changed their filling, so the response couldn't be followed.", "The remaining notes are on the crystal's structure and ground state.", "The magnetic order is undecided, since the lowest states are too close to rank with confidence.", "The gap depends on the order: in r²SCAN+U and on the same k-points, another state, with a net moment of 2.0 μB per formula unit, has a gap that is 0.07 eV narrower."]}, "run_times": {"this_calculation": ["r²SCAN+U finite-difference Γ-point phonons with their ground state (20 atoms, 75 k-points, spin-polarised): 36 min on 16 vCPUs (AMD EPYC).", "r²SCAN+U single point with Berry-phase polarisation, 69 runs (20 atoms, spin-polarised): from 24 s (90 k-points) to 2.7 min (144 k-points) on 16 vCPUs, summing to 63 min.", "HSE06 single point (20 atoms, 24 k-points, spin-polarised): 6.0 min on 16 vCPUs (Intel Xeon).", "HSE06 DFPT permittivity and Born charges with their ground state (20 atoms, 24 k-points, further k-points of its own for the field's response, spin-polarised): 21 min on 32 vCPUs (Intel Xeon).", "Together these used 39 vCPU-hours."]}}